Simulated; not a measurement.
{"formula": "Mg2Ti3O8", "space_group": "C2/m", "property": "dielectric response", "method": {"name": "r²SCAN perturbation theory, at 0 K", "program": "dft", "known_error": "In our tests against measurements, in r²SCAN, electronic permittivities under 5, in transition metals' compounds, were typically 10% off (4 crystals), and static ones from 20 to 40 were 16% off (20, mostly measured at room temperature)."}, "notes": ["The indices and the reflectance, at normal incidence, hold well below the gap and above the vibrations, and the polarisability is by Clausius and Mossotti's relation. A single permittivity is a mean over directions, and the single index and the reflectance follow from the mean electronic permittivity. The principal indices are listed lowest first, and the birefringence is their spread.", "Tensors have x along a and y in the plane of a and b, and a Born tensor is that of the atom at its site's listed position, with a row for each direction of the field. An element's sites are numbered in the structure's order.", "The listed frequencies are harmonic, at Γ and transverse, with each degenerate set given once. Stability away from Γ wasn't calculated.", "The remaining notes are on the crystal's structure and ground state.", "The gap in r²SCAN is typically 20 to 30% too narrow, by our tests."], "caution": "Some of these results are doubtful; see the notes after them.", "structure": {"cell": {"a": 10.329, "b": 5.924, "c": 4.931, "beta": 110.89}, "sites": [["Mg", "4i", 0.2763, 0, 0.8487], ["Ti", "2a", 0, 0, 0], ["Ti", "4h", 0, 0.267, 0.5], ["O", "4i", 0.1077, 0, 0.4168], ["O", "4i", 0.3946, 0, 0.5806], ["O", "8j", 0.1152, 0.2255, 0.9042]], "relaxed_in": "r²SCAN", "starting_structure": "a calculated one from the Alexandria database"}, "values": {"static_permittivity": 39.2, "electronic_permittivity": 4.6, "ionic_permittivity": 34.6, "refractive_index": 2.14, "principal_refractive_indices": [1.892, 2.249, 2.268], "birefringence": 0.376, "reflectance_below_the_gap": 0.132, "electronic_polarisability_Å3_per_formula_unit": 18.3, "static_permittivity_tensor": [[22.5, 0, -19.4], [0, 39.9, 0], [-19.4, 0, 55.3]], "electronic_permittivity_tensor": [[3.73, 0, -0.44], [0, 5.15, 0], [-0.44, 0, 4.91]], "born_charges_e": [{"site": "Mg", "mean": 2.42, "tensor": [[2.93, 0, 0.27], [0, 2.05, 0], [0.42, 0, 2.29]]}, {"site": "Ti1", "mean": 5.19, "tensor": [[4.17, 0, -1.8], [0, 5.04, 0], [-2.74, 0, 6.36]]}, {"site": "Ti2", "mean": 4.82, "tensor": [[2.51, 0, -0.61], [0, 6.7, 0], [-0.29, 0, 5.24]]}, {"site": "O1", "mean": -2.56, "tensor": [[-1.65, 0, 0.32], [0, -2.84, 0], [0.43, 0, -3.18]]}, {"site": "O2", "mean": -2.38, "tensor": [[-1.94, 0, 0.5], [0, -3.85, 0], [0.47, 0, -1.35]]}, {"site": "O3", "mean": -2.45, "tensor": [[-1.97, -0.59, 0.21], [-0.69, -2.29, 0.61], [0.17, 0.51, -3.09]]}], "infrared_active_frequencies_cm-1": [131, 193, 200, 255, 258, 267, 312, 330, 331, 343, 431, 460, 496, 502, 556, 582, 636, 659], "permittivity_that_each_adds": [7.13, 4.72, 9.89, 1.43, 3.19, 3.13, 2.19, 0.1, 0.97, 0.46, 0.53, 0.03, 0.01, 0.19, 0.36, 0.0, 0.26, 0.02], "other_optical_frequencies_cm-1": [101, 209, 237, 256, 268, 277, 345, 410, 416, 422, 449, 449, 487, 549, 614, 616, 682, 708], "highest_polar_longitudinal_frequency_cm-1": 773}, "ground_state": {"method": "r²SCAN", "program": "dft", "energy_above_hull_meV_per_atom": 62, "magnetic_order": "none"}, "notes_on_the_results": {"notes": ["The k-mesh may be coarse for the vibrations. It wasn't refined further, since a small error in their forces would change the static permittivity by under 4%.", "Of the 34.6 that the ions add to the mean permittivity, 9.89 comes from the vibration at 200 cm⁻¹ (kinetic energy 48% Ti and 46% O), 7.13 from that at 131 cm⁻¹ (93% Ti) and 4.72 from that at 193 cm⁻¹ (68% Ti, 18% Mg and 14% O). The polar vibrations' mean frequency, weighted by what each adds and taken over inverse squares, is 192 cm⁻¹.", "The lowest optical vibration's kinetic energy is 88% Ti, and the highest one's 95% O.", "The structure's symmetry forbids piezoelectricity.", "The remaining notes are on the crystal's structure and ground state.", "Another structure of this formula, one from the Materials Project in space group P6_3mc, lies 14 meV per atom below the crystal."]}, "run_times": {"this_property": ["r²SCAN DFPT Γ-point phonons, permittivity and Born charges with their ground state (13 atoms, 72 k-points, further k-points of its own for the field's response): 22 s on 16 vCPUs (AMD EPYC)."]}}